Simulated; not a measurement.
{"material": "amorphous Mg₀.₈Nd₀.₂O₁.₁ on GaN", "family": "amorphous insulators on GaN and silicon carbide", "design": {"channel": "GaN", "host": "Mg", "guest": "Nd", "share": 0.2, "nitrogen": 0}, "what": "one periodic stack of amorphous Mg₀.₈Nd₀.₂O₁.₁ and GaN(0001), with two interfaces", "formula": "Ga120Mg48Nd12H18N120O75", "method": "Quenched from the melt with the learned potential PET-MAD, and partly relaxed in r²SCAN (our DFT code) with the channel's inner planes held. The barriers use this stack's line-up, HSE06 edges for the channel, and dielectric-dependent PBE0 edges for the vibrating glass. The channel is two mirrored halves, whose backs are capped with hydrogen and face each other across a gap.", "check_against_measurements": {"summary": "Barriers for holes were compared with 18 photoemission values from three groups, mostly of simple oxides on GaN. A change of insulator within one group's values was 0.63 eV off, against 1.03 eV for predicting no change, but among the metal oxides alone it was hardly better than predicting no change. Barriers for electrons failed the same check (1.6 eV off, no better than no change), and oxynitrides, the interface's own dipole and the other properties are unchecked.", "properties": {"barrier for holes": {"bar": "missed, with an error in a change of 0.63 eV, where 0.5 was allowed and predicting no change gives 1.03", "least_change_taken_as_resolved": "0.65 eV"}}, "failed": {"barrier for electrons": "an error in a change of 1.63 eV, against a bar of 0.50 and 1.60 for predicting no change"}}, "known_limit": "Against 12 measured cases on GaN and SiC, ten of this method's conduction edges were within about 0.8 eV, as often high as low. MgO's was about 3 eV too low, and that of an oxide of Al and Ti 1.5 eV too high. So a change in the barrier for electrons between insulators was no better than predicting none. Where our DFT code holds a lanthanide's 4f shell in the core, it uses pslibrary's PAW files with an added f projector. That projector was set by agreement with VASP, so a repeat in VASP isn't wholly independent.", "caveats": ["The learned potential treated Nd as La. DFT has Nd with its 4f shell in the core, so the edges leave out any 4f levels.", "By our own rule, a cell is partly crystallised if its cations' strongest Bragg peak is over half a perfect crystal's. Glassy ones have 0.15 to 0.4 of it, and some lie between.", "The hybrid's gaps of these glasses can miss those of real films by about 2 eV either way. Silica's is 9.9 eV against a measured 8.9 (Afanas'ev and Stesmans, 2000), and MgO's barriers on GaN are 2.3 eV for holes and 0.1 for electrons, against a measured 1.2 and 2.8 (Supardan and colleagues, 2019)."], "why_null": "On GaN, this method put the conduction edge about 3 eV too low for MgO, and 1.5 eV too high for an oxide of Al and Ti, so it gives no barrier for electrons for insulators like those.", "against_photoemission": "This very pair wasn't compared. In the check's MgO on GaN, the insulator's conduction edge over the channel's valence edge is 2.91 eV below one group's measured value, and the barrier for holes is 1.12 eV above one group's measured value. This design may miss by another amount.", "quench_ps": 13.8, "partly_crystallised": false, "strongest_bragg_peak_of_the_cations": 0.241, "barriers_ev": {"electrons": null, "holes": 1.585}, "r2scan_gap_at_one_k_point_ev": 2.346, "largest_force_left_ev_angstrom": 0.716, "structure_from_learned_potential": {"lattice_angstrom": [[9.567, 5.524, 0.0], [-9.567, 5.524, 0.0], [0.0, 0.0, 48.045]], "sites_fractional": [["Ga", 0.9994, 0.4976, 0.5853], ["Ga", 0.1657, 0.8319, 0.5761], ["Ga", 0.0022, 0.9982, 0.5826], ["Ga", 0.1685, 0.3295, 0.5835], ["Ga", 0.3361, 0.6665, 0.5854], ["Ga", 0.3332, 0.1666, 0.5835], ["Ga", 0.5017, 0.5019, 0.5843], ["Ga", 0.6674, 0.8364, 0.5853], ["Ga", 0.4991, 0.9979, 0.5863], ["Ga", 0.6665, 0.3299, 0.585], ["Ga", 0.831, 0.667, 0.5833], ["Ga", 0.834, 0.1704, 0.5829], ["N", 0.1673, 0.6645, 0.5711], ["N", 0.3349, 0.9989, 0.5705], ["N", 0.1677, 0.165, 0.5693], ["N", 0.3334, 0.4999, 0.5708], ["N", 0.4999, 0.834, 0.5714], ["N", 0.5024, 0.3341, 0.5711], ["N", 0.6655, 0.6698, 0.5705], ["N", 0.8343, 0.0016, 0.5706], ["N", 0.6629, 0.1634, 0.5709], ["N", 0.8325, 0.4978, 0.571], ["N", 0.999, 0.8305, 0.5691], ["N", 0.0032, 0.3346, 0.5704], ["Ga", 0.1668, 0.6639, 0.5295], ["Ga", 0.336, 0.002, 0.5293], ["Ga", 0.1668, 0.1668, 0.5295], ["Ga", 0.3335, 0.4999, 0.5303], ["Ga", 0.5004, 0.8336, 0.5307], ["Ga", 0.5012, 0.3342, 0.5304], ["Ga", 0.6659, 0.6673, 0.5301], ["Ga", 0.8327, 0.9999, 0.5301], ["Ga", 0.666, 0.1664, 0.5302], ["Ga", 0.833, 0.4992, 0.5305], ["Ga", 0.998, 0.8329, 0.5285], ["Ga", 0.0006, 0.3334, 0.53], ["N", 0.0, 0.5, 0.5166], ["N", 0.1667, 0.8333, 0.5166], ["N", 0.0, 0.0, 0.5166], ["N", 0.1667, 0.3333, 0.5166], ["N", 0.3333, 0.6667, 0.5166], ["N", 0.3333, 0.1667, 0.5166], ["N", 0.5, 0.5, 0.5166], ["N", 0.6667, 0.8333, 0.5166], ["N", 0.5, 0.0, 0.5166], ["N", 0.6667, 0.3333, 0.5166], ["N", 0.8333, 0.6667, 0.5166], ["N", 0.8333, 0.1667, 0.5166], ["Ga", 0.0, 0.5, 0.4759], ["Ga", 0.1667, 0.8333, 0.4759], ["Ga", 0.0, 0.0, 0.4759], ["Ga", 0.1667, 0.3333, 0.4759], ["Ga", 0.3333, 0.6667, 0.4759], ["Ga", 0.3333, 0.1667, 0.4759], ["Ga", 0.5, 0.5, 0.4759], ["Ga", 0.6667, 0.8333, 0.4759], ["Ga", 0.5, 0.0, 0.4759], ["Ga", 0.6667, 0.3333, 0.4759], ["Ga", 0.8333, 0.6667, 0.4759], ["Ga", 0.8333, 0.1667, 0.4759], ["N", 0.1667, 0.6667, 0.4625], ["N", 0.3333, 1.0, 0.4625], ["N", 0.1667, 0.1667, 0.4625], ["N", 0.3333, 0.5, 0.4625], ["N", 0.5, 0.8333, 0.4625], ["N", 0.5, 0.3333, 0.4625], ["N", 0.6667, 0.6667, 0.4625], ["N", 0.8333, 1.0, 0.4625], ["N", 0.6667, 0.1667, 0.4625], ["N", 0.8333, 0.5, 0.4625], ["N", 0.0, 0.8333, 0.4625], ["N", 1.0, 0.3333, 0.4625], ["Ga", 0.1667, 0.6667, 0.4218], ["Ga", 0.3333, 1.0, 0.4218], ["Ga", 0.1667, 0.1667, 0.4218], ["Ga", 0.3333, 0.5, 0.4218], ["Ga", 0.5, 0.8333, 0.4218], ["Ga", 0.5, 0.3333, 0.4218], ["Ga", 0.6667, 0.6667, 0.4218], ["Ga", 0.8333, 1.0, 0.4218], ["Ga", 0.6667, 0.1667, 0.4218], ["Ga", 0.8333, 0.5, 0.4218], ["Ga", 0.0, 0.8333, 0.4218], ["Ga", 1.0, 0.3333, 0.4218], ["N", 0.0, 0.5, 0.4085], ["N", 0.1667, 0.8333, 0.4085], ["N", 0.0, 0.0, 0.4085], ["N", 0.1667, 0.3333, 0.4085], ["N", 0.3333, 0.6667, 0.4085], ["N", 0.3333, 0.1667, 0.4085], ["N", 0.5, 0.5, 0.4085], ["N", 0.6667, 0.8333, 0.4085], ["N", 0.5, 0.0, 0.4085], ["N", 0.6667, 0.3333, 0.4085], ["N", 0.8333, 0.6667, 0.4085], ["N", 0.8333, 0.1667, 0.4085], ["Ga", 0.0, 0.5, 0.3678], ["Ga", 0.1667, 0.8333, 0.3678], ["Ga", 0.0, 0.0, 0.3678], ["Ga", 0.1667, 0.3333, 0.3678], ["Ga", 0.3333, 0.6667, 0.3678], ["Ga", 0.3333, 0.1667, 0.3678], ["Ga", 0.5, 0.5, 0.3678], ["Ga", 0.6667, 0.8333, 0.3678], ["Ga", 0.5, 0.0, 0.3678], ["Ga", 0.6667, 0.3333, 0.3678], ["Ga", 0.8333, 0.6667, 0.3678], ["Ga", 0.8333, 0.1667, 0.3678], ["N", 0.1667, 0.6667, 0.3544], ["N", 0.3333, 1.0, 0.3544], ["N", 0.1667, 0.1667, 0.3544], ["N", 0.3333, 0.5, 0.3544], ["N", 0.5, 0.8333, 0.3544], ["N", 0.5, 0.3333, 0.3544], ["N", 0.6667, 0.6667, 0.3544], ["N", 0.8333, 1.0, 0.3544], ["N", 0.6667, 0.1667, 0.3544], ["N", 0.8333, 0.5, 0.3544], ["N", 0.0, 0.8333, 0.3544], ["N", 1.0, 0.3333, 0.3544], ["H", 0.3333, 1.0, 0.3332], ["H", 0.1667, 0.1667, 0.3332], ["H", 0.3333, 0.5, 0.3332], ["H", 0.5, 0.8333, 0.3332], ["H", 0.6667, 0.6667, 0.3332], ["H", 0.6667, 0.1667, 0.3332], ["H", 0.8333, 0.5, 0.3332], ["H", 0.0, 0.8333, 0.3332], ["H", 1.0, 0.3333, 0.3332], ["Ga", 0.0007, 0.5003, 0.0007], ["Ga", 0.1719, 0.8349, 0.0013], ["Ga", 0.0045, 0.9993, 0.9989], ["Ga", 0.1694, 0.3283, 0.9996], ["Ga", 0.3345, 0.6637, 0.0008], ["Ga", 0.3358, 0.1653, 0.9984], ["Ga", 0.5037, 0.4982, 0.9997], ["Ga", 0.6658, 0.8285, 0.0003], ["Ga", 0.4972, 0.9941, 0.0018], ["Ga", 0.669, 0.3352, 0.0023], ["Ga", 0.835, 0.6678, 0.9988], ["Ga", 0.8313, 0.1641, 0.002], ["N", 0.1684, 0.6655, 0.0136], ["N", 0.3353, 0.0018, 0.0142], ["N", 0.169, 0.1638, 0.013], ["N", 0.3342, 0.4962, 0.0128], ["N", 0.5004, 0.8294, 0.0142], ["N", 0.4993, 0.331, 0.0137], ["N", 0.6678, 0.6643, 0.0134], ["N", 0.8357, 0.9976, 0.0128], ["N", 0.6655, 0.164, 0.0142], ["N", 0.8365, 0.5028, 0.0137], ["N", 0.0028, 0.8338, 0.0131], ["N", 0.002, 0.3315, 0.0129], ["Ga", 0.1671, 0.6667, 0.0543], ["Ga", 0.3335, 0.0009, 0.0544], ["Ga", 0.1671, 0.166, 0.0537], ["Ga", 0.3337, 0.4993, 0.0538], ["Ga", 0.5002, 0.8327, 0.0545], ["Ga", 0.4991, 0.3327, 0.0541], ["Ga", 0.667, 0.6661, 0.0539], ["Ga", 0.834, 0.9992, 0.0539], ["Ga", 0.6663, 0.1663, 0.0546], ["Ga", 0.8341, 0.5012, 0.0542], ["Ga", 0.0, 0.8334, 0.0537], ["Ga", 0.0009, 0.3334, 0.054], ["N", 0.0, 0.5, 0.0674], ["N", 0.1667, 0.8333, 0.0674], ["N", 0.0, 0.0, 0.0674], ["N", 0.1667, 0.3333, 0.0674], ["N", 0.3333, 0.6667, 0.0674], ["N", 0.3333, 0.1667, 0.0674], ["N", 0.5, 0.5, 0.0674], ["N", 0.6667, 0.8333, 0.0674], ["N", 0.5, 0.0, 0.0674], ["N", 0.6667, 0.3333, 0.0674], ["N", 0.8333, 0.6667, 0.0674], ["N", 0.8333, 0.1667, 0.0674], ["Ga", 0.0, 0.5, 0.1081], ["Ga", 0.1667, 0.8333, 0.1081], ["Ga", 0.0, 0.0, 0.1081], ["Ga", 0.1667, 0.3333, 0.1081], ["Ga", 0.3333, 0.6667, 0.1081], ["Ga", 0.3333, 0.1667, 0.1081], ["Ga", 0.5, 0.5, 0.1081], ["Ga", 0.6667, 0.8333, 0.1081], ["Ga", 0.5, 0.0, 0.1081], ["Ga", 0.6667, 0.3333, 0.1081], ["Ga", 0.8333, 0.6667, 0.1081], ["Ga", 0.8333, 0.1667, 0.1081], ["N", 0.1667, 0.6667, 0.1214], ["N", 0.3333, 1.0, 0.1214], ["N", 0.1667, 0.1667, 0.1214], ["N", 0.3333, 0.5, 0.1214], ["N", 0.5, 0.8333, 0.1214], ["N", 0.5, 0.3333, 0.1214], ["N", 0.6667, 0.6667, 0.1214], ["N", 0.8333, 1.0, 0.1214], ["N", 0.6667, 0.1667, 0.1214], ["N", 0.8333, 0.5, 0.1214], ["N", 0.0, 0.8333, 0.1214], ["N", 1.0, 0.3333, 0.1214], ["Ga", 0.1667, 0.6667, 0.1622], ["Ga", 0.3333, 1.0, 0.1622], ["Ga", 0.1667, 0.1667, 0.1622], ["Ga", 0.3333, 0.5, 0.1622], ["Ga", 0.5, 0.8333, 0.1622], ["Ga", 0.5, 0.3333, 0.1622], ["Ga", 0.6667, 0.6667, 0.1622], ["Ga", 0.8333, 1.0, 0.1622], ["Ga", 0.6667, 0.1667, 0.1622], ["Ga", 0.8333, 0.5, 0.1622], ["Ga", 0.0, 0.8333, 0.1622], ["Ga", 1.0, 0.3333, 0.1622], ["N", 0.0, 0.5, 0.1755], ["N", 0.1667, 0.8333, 0.1755], ["N", 0.0, 0.0, 0.1755], ["N", 0.1667, 0.3333, 0.1755], ["N", 0.3333, 0.6667, 0.1755], ["N", 0.3333, 0.1667, 0.1755], ["N", 0.5, 0.5, 0.1755], ["N", 0.6667, 0.8333, 0.1755], ["N", 0.5, 0.0, 0.1755], ["N", 0.6667, 0.3333, 0.1755], ["N", 0.8333, 0.6667, 0.1755], ["N", 0.8333, 0.1667, 0.1755], ["Ga", 0.0, 0.5, 0.2162], ["Ga", 0.1667, 0.8333, 0.2162], ["Ga", 0.0, 0.0, 0.2162], ["Ga", 0.1667, 0.3333, 0.2162], ["Ga", 0.3333, 0.6667, 0.2162], ["Ga", 0.3333, 0.1667, 0.2162], ["Ga", 0.5, 0.5, 0.2162], ["Ga", 0.6667, 0.8333, 0.2162], ["Ga", 0.5, 0.0, 0.2162], ["Ga", 0.6667, 0.3333, 0.2162], ["Ga", 0.8333, 0.6667, 0.2162], ["Ga", 0.8333, 0.1667, 0.2162], ["N", 0.1667, 0.6667, 0.2296], ["N", 0.3333, 1.0, 0.2296], ["N", 0.1667, 0.1667, 0.2296], ["N", 0.3333, 0.5, 0.2296], ["N", 0.5, 0.8333, 0.2296], ["N", 0.5, 0.3333, 0.2296], ["N", 0.6667, 0.6667, 0.2296], ["N", 0.8333, 1.0, 0.2296], ["N", 0.6667, 0.1667, 0.2296], ["N", 0.8333, 0.5, 0.2296], ["N", 0.0, 0.8333, 0.2296], ["N", 1.0, 0.3333, 0.2296], ["H", 0.3333, 1.0, 0.2508], ["H", 0.1667, 0.1667, 0.2508], ["H", 0.3333, 0.5, 0.2508], ["H", 0.5, 0.8333, 0.2508], ["H", 0.6667, 0.6667, 0.2508], ["H", 0.6667, 0.1667, 0.2508], ["H", 0.8333, 0.5, 0.2508], ["H", 0.0, 0.8333, 0.2508], ["H", 1.0, 0.3333, 0.2508], ["Mg", 0.5113, 0.3237, 0.942], ["Mg", 0.3271, 0.6257, 0.758], ["O", 0.8328, 0.7539, 0.8734], ["Nd", 0.6793, 0.6873, 0.6529], ["O", 0.7715, 0.3711, 0.7293], ["O", 0.6842, 0.8579, 0.6237], ["Mg", 0.2025, 0.3445, 0.7585], ["Mg", 0.0393, 0.5849, 0.7687], ["O", 0.7174, 0.8573, 0.6958], ["O", 0.3405, 0.6643, 0.9621], ["O", 0.2343, 0.1637, 0.8438], ["O", 0.8058, 0.3048, 0.8146], ["O", 0.4944, 0.9967, 0.6249], ["Nd", 0.0613, 0.368, 0.8134], ["Mg", 0.942, 0.6586, 0.8774], ["Nd", 0.8198, 0.4439, 0.9262], ["Mg", 0.6792, 0.7578, 0.7318], ["Mg", 0.0301, 0.844, 0.9449], ["O", 0.0062, 0.4917, 0.9621], ["O", 0.2257, 0.6175, 0.8887], ["O", 0.0163, 0.8798, 0.8098], ["Mg", 0.833, 0.0022, 0.949], ["Mg", 0.6128, 0.1887, 0.7147], ["O", 0.3207, 0.4934, 0.7865], ["O", 0.5093, 0.4895, 0.9613], ["O", 0.2519, 0.1631, 0.6757], ["O", 0.8795, 0.4676, 0.8686], ["O", 0.4183, 0.8981, 0.9092], ["O", 0.9765, 0.6813, 0.9166], ["Nd", 0.0617, 0.9632, 0.874], ["O", 0.3123, 0.2589, 0.7384], ["O", 0.5451, 0.7872, 0.8542], ["Nd", 0.4855, 0.3194, 0.651], ["O", 0.0717, 0.1507, 0.8981], ["Mg", 0.6001, 0.8911, 0.8905], ["O", 0.5462, 0.9835, 0.7997], ["Mg", 0.0175, 0.338, 0.6398], ["O", 0.1628, 0.4564, 0.6692], ["O", 0.8751, 0.6118, 0.7744], ["O", 0.3388, 0.1672, 0.9597], ["Mg", 0.3208, 0.4958, 0.6396], ["O", 0.528, 0.3004, 0.6997], ["Mg", 0.1564, 0.1344, 0.6387], ["O", 0.9892, 0.4855, 0.6231], ["Mg", 0.4026, 0.1759, 0.7641], ["O", 0.3748, 0.7944, 0.6866], ["O", 0.6439, 0.4802, 0.9137], ["Mg", 0.5151, 0.0951, 0.8843], ["Mg", 0.3412, 0.1485, 0.7087], ["O", 0.0559, 0.583, 0.8106], ["Nd", 0.8188, 0.5127, 0.8207], ["O", 0.7382, 0.521, 0.6672], ["O", 0.3391, 0.6662, 0.6235], ["O", 0.8223, 0.1627, 0.9624], ["Mg", 0.6457, 0.1529, 0.9505], ["O", 0.5494, 0.1891, 0.9196], ["Nd", 0.3476, 0.4834, 0.9332], ["Mg", 0.8946, 0.1507, 0.8912], ["Mg", 0.5002, 0.8276, 0.944], ["Mg", 0.6259, 0.9291, 0.7701], ["O", 0.4356, 0.512, 0.6772], ["O", 0.8358, 0.1779, 0.6216], ["Mg", 0.7741, 0.2636, 0.8547], ["O", 0.1618, 0.3131, 0.9605], ["O", 0.5061, 0.6983, 0.9113], ["Mg", 0.2823, 0.8142, 0.8774], ["Mg", 0.7141, 0.4698, 0.7038], ["O", 0.1781, 0.9736, 0.9153], ["Mg", 0.3552, 0.0138, 0.9383], ["Mg", 0.452, 0.4454, 0.7172], ["Mg", 0.0521, 0.4443, 0.8772], ["O", 0.67, 0.317, 0.6242], ["O", 0.0742, 0.1851, 0.7844], ["Mg", 0.5635, 0.8928, 0.6995], ["O", 0.6458, 0.5645, 0.7303], ["Mg", 0.1774, 0.1439, 0.9332], ["Nd", 0.1728, 0.6756, 0.934], ["Mg", 0.6723, 0.7074, 0.8499], ["Mg", 0.1376, 0.081, 0.8065], ["Mg", 0.8325, 0.0648, 0.6934], ["Mg", 0.3532, 0.862, 0.7334], ["Mg", 0.3154, 0.5953, 0.6919], ["O", 0.6726, 0.0753, 0.8703], ["O", 0.1893, 0.847, 0.963], ["O", 0.3084, 0.0764, 0.7973], ["O", 0.4956, 0.5052, 0.6227], ["Mg", 0.2195, 0.2837, 0.8727], ["O", 0.9604, 0.3405, 0.912], ["Nd", 0.7197, 0.7078, 0.9235], ["O", 0.7774, 0.874, 0.7647], ["O", 0.8241, 0.6623, 0.6206], ["Mg", 0.3935, 0.6099, 0.8706], ["O", 0.9561, 0.1715, 0.7242], ["Mg", 0.7065, 0.4661, 0.7573], ["O", 0.2492, 0.4431, 0.8489], ["O", 0.1134, 0.7869, 0.859], ["Mg", 0.398, 0.1347, 0.8347], ["O", 0.6712, 0.3299, 0.9644], ["O", 0.7517, 0.1274, 0.7602], ["O", 0.6662, 0.8355, 0.962], ["Nd", 0.1499, 0.2808, 0.6955], ["O", 0.4927, 0.9834, 0.9634], ["O", 0.1718, 0.3185, 0.6222], ["O", 0.4219, 0.0601, 0.7322], ["O", 0.3261, 0.1605, 0.6209], ["Mg", 0.6658, 0.1446, 0.6411], ["O", 0.3892, 0.9661, 0.851], ["Mg", 0.8428, 0.7694, 0.7883], ["Mg", 0.8908, 0.2967, 0.7409], ["O", 0.8484, 0.6864, 0.9611], ["Mg", 0.5265, 0.3788, 0.8829], ["O", 0.0036, 0.0001, 0.9592], ["O", 0.2286, 0.7367, 0.7609], ["O", 0.96, 0.2649, 0.8564], ["O", 0.5632, 0.2642, 0.8564], ["O", 0.6815, 0.634, 0.8126], ["Mg", 0.9977, 0.3186, 0.9499], ["Mg", 0.5546, 0.9524, 0.838], ["Mg", 0.6604, 0.1832, 0.7891], ["Nd", 0.4415, 0.4453, 0.817], ["Nd", 0.2018, 0.8291, 0.8116], ["O", 0.6657, 0.0922, 0.6853], ["O", 0.0014, 0.9875, 0.62], ["O", 0.3514, 0.3141, 0.9058], ["O", 0.3024, 0.4976, 0.7271], ["O", 0.7777, 0.965, 0.9107], ["Mg", 0.8358, 0.5068, 0.6355], ["O", 0.5814, 0.3158, 0.7822], ["O", 0.0556, 0.4201, 0.7615], ["Mg", 0.3916, 0.8267, 0.6455], ["Mg", 0.9079, 0.0772, 0.7607], ["Mg", 0.8615, 0.0243, 0.6328], ["O", 0.505, 0.8072, 0.7394], ["O", 0.5166, 0.5228, 0.8611], ["O", 0.9705, 0.1446, 0.6643]]}, "structure_after_r2scan": {"lattice_angstrom": [[9.567, 5.524, 0.0], [-9.567, 5.524, 0.0], [0.0, 0.0, 48.045]], "sites_fractional": [["Ga", 0.9954, 0.4973, 0.5856], ["Ga", 0.1642, 0.832, 0.5767], ["Ga", 0.9982, 0.9973, 0.5829], ["Ga", 0.1647, 0.3274, 0.5833], ["Ga", 0.3312, 0.6629, 0.5833], ["Ga", 0.3308, 0.1663, 0.5838], ["Ga", 0.4985, 0.5008, 0.5845], ["Ga", 0.6616, 0.8346, 0.5856], ["Ga", 0.498, 0.0001, 0.585], ["Ga", 0.6628, 0.3302, 0.5854], ["Ga", 0.8272, 0.668, 0.584], ["Ga", 0.8308, 0.1698, 0.5831], ["N", 0.1626, 0.6633, 0.5707], ["N", 0.3323, 0.9994, 0.5704], ["N", 0.1644, 0.1628, 0.5694], ["N", 0.3305, 0.496, 0.5702], ["N", 0.4968, 0.8337, 0.5708], ["N", 0.4996, 0.3339, 0.5711], ["N", 0.6618, 0.6696, 0.5707], ["N", 0.8296, 0.9998, 0.571], ["N", 0.6626, 0.1662, 0.5705], ["N", 0.8291, 0.4988, 0.5714], ["N", 0.9966, 0.8302, 0.5696], ["N", 0.0, 0.3342, 0.5706], ["Ga", 0.1659, 0.664, 0.5295], ["Ga", 0.3354, 0.0019, 0.5294], ["Ga", 0.1666, 0.1666, 0.5296], ["Ga", 0.3333, 0.499, 0.53], ["Ga", 0.5005, 0.8338, 0.5304], ["Ga", 0.5008, 0.3342, 0.5305], ["Ga", 0.6654, 0.6673, 0.5303], ["Ga", 0.8321, 0.9998, 0.5304], ["Ga", 0.6662, 0.1671, 0.5302], ["Ga", 0.8324, 0.4994, 0.5308], ["Ga", 0.9977, 0.8328, 0.529], ["Ga", 0.0002, 0.3335, 0.5302], ["N", 0.0, 0.5, 0.5166], ["N", 0.1667, 0.8333, 0.5166], ["N", 0.0, 0.0, 0.5166], ["N", 0.1667, 0.3333, 0.5166], ["N", 0.3333, 0.6667, 0.5166], ["N", 0.3333, 0.1667, 0.5166], ["N", 0.5, 0.5, 0.5166], ["N", 0.6667, 0.8333, 0.5166], ["N", 0.5, 0.0, 0.5166], ["N", 0.6667, 0.3333, 0.5166], ["N", 0.8333, 0.6667, 0.5166], ["N", 0.8333, 0.1667, 0.5166], ["Ga", 0.0, 0.5, 0.4759], ["Ga", 0.1667, 0.8333, 0.4759], ["Ga", 0.0, 0.0, 0.4759], ["Ga", 0.1667, 0.3333, 0.4759], ["Ga", 0.3333, 0.6667, 0.4759], ["Ga", 0.3333, 0.1667, 0.4759], ["Ga", 0.5, 0.5, 0.4759], ["Ga", 0.6667, 0.8333, 0.4759], ["Ga", 0.5, 0.0, 0.4759], ["Ga", 0.6667, 0.3333, 0.4759], ["Ga", 0.8333, 0.6667, 0.4759], ["Ga", 0.8333, 0.1667, 0.4759], ["N", 0.1667, 0.6667, 0.4625], ["N", 0.3333, 1.0, 0.4625], ["N", 0.1667, 0.1667, 0.4625], ["N", 0.3333, 0.5, 0.4625], ["N", 0.5, 0.8333, 0.4625], ["N", 0.5, 0.3333, 0.4625], ["N", 0.6667, 0.6667, 0.4625], ["N", 0.8333, 1.0, 0.4625], ["N", 0.6667, 0.1667, 0.4625], ["N", 0.8333, 0.5, 0.4625], ["N", 0.0, 0.8333, 0.4625], ["N", 1.0, 0.3333, 0.4625], ["Ga", 0.1667, 0.6667, 0.4218], ["Ga", 0.3333, 1.0, 0.4218], ["Ga", 0.1667, 0.1667, 0.4218], ["Ga", 0.3333, 0.5, 0.4218], ["Ga", 0.5, 0.8333, 0.4218], ["Ga", 0.5, 0.3333, 0.4218], ["Ga", 0.6667, 0.6667, 0.4218], ["Ga", 0.8333, 1.0, 0.4218], ["Ga", 0.6667, 0.1667, 0.4218], ["Ga", 0.8333, 0.5, 0.4218], ["Ga", 0.0, 0.8333, 0.4218], ["Ga", 1.0, 0.3333, 0.4218], ["N", 0.0, 0.5, 0.4085], ["N", 0.1667, 0.8333, 0.4085], ["N", 0.0, 0.0, 0.4085], ["N", 0.1667, 0.3333, 0.4085], ["N", 0.3333, 0.6667, 0.4085], ["N", 0.3333, 0.1667, 0.4085], ["N", 0.5, 0.5, 0.4085], ["N", 0.6667, 0.8333, 0.4085], ["N", 0.5, 0.0, 0.4085], ["N", 0.6667, 0.3333, 0.4085], ["N", 0.8333, 0.6667, 0.4085], ["N", 0.8333, 0.1667, 0.4085], ["Ga", 0.0, 0.5, 0.3678], ["Ga", 0.1667, 0.8333, 0.3678], ["Ga", 0.0, 0.0, 0.3678], ["Ga", 0.1667, 0.3333, 0.3678], ["Ga", 0.3333, 0.6667, 0.3678], ["Ga", 0.3333, 0.1667, 0.3678], ["Ga", 0.5, 0.5, 0.3678], ["Ga", 0.6667, 0.8333, 0.3678], ["Ga", 0.5, 0.0, 0.3678], ["Ga", 0.6667, 0.3333, 0.3678], ["Ga", 0.8333, 0.6667, 0.3678], ["Ga", 0.8333, 0.1667, 0.3678], ["N", 0.1667, 0.6667, 0.3544], ["N", 0.3333, 1.0, 0.3544], ["N", 0.1667, 0.1667, 0.3544], ["N", 0.3333, 0.5, 0.3544], ["N", 0.5, 0.8333, 0.3544], ["N", 0.5, 0.3333, 0.3544], ["N", 0.6667, 0.6667, 0.3544], ["N", 0.8333, 1.0, 0.3544], ["N", 0.6667, 0.1667, 0.3544], ["N", 0.8333, 0.5, 0.3544], ["N", 0.0, 0.8333, 0.3544], ["N", 1.0, 0.3333, 0.3544], ["H", 0.3333, 1.0, 0.3332], ["H", 0.1667, 0.1667, 0.3332], ["H", 0.3333, 0.5, 0.3332], ["H", 0.5, 0.8333, 0.3332], ["H", 0.6667, 0.6667, 0.3332], ["H", 0.6667, 0.1667, 0.3332], ["H", 0.8333, 0.5, 0.3332], ["H", 0.0, 0.8333, 0.3332], ["H", 1.0, 0.3333, 0.3332], ["Ga", 0.0036, 0.5024, 0.0], ["Ga", 0.1731, 0.8361, 0.0005], ["Ga", 0.0021, 0.9985, 0.9991], ["Ga", 0.1666, 0.3289, 0.9994], ["Ga", 0.3368, 0.6662, 0.0006], ["Ga", 0.3339, 0.1663, 0.9985], ["Ga", 0.5055, 0.4988, 0.001], ["Ga", 0.67, 0.8307, 0.0006], ["Ga", 0.5002, 0.9979, 0.0004], ["Ga", 0.6697, 0.3305, 0.0017], ["Ga", 0.8349, 0.6665, 0.9984], ["Ga", 0.832, 0.1643, 0.002], ["N", 0.1704, 0.6674, 0.0133], ["N", 0.3366, 0.0028, 0.0135], ["N", 0.1674, 0.1647, 0.0128], ["N", 0.3342, 0.4966, 0.0126], ["N", 0.5031, 0.8321, 0.0136], ["N", 0.5011, 0.3302, 0.0136], ["N", 0.6704, 0.6655, 0.0137], ["N", 0.8367, 0.9988, 0.0135], ["N", 0.6664, 0.1629, 0.0146], ["N", 0.8367, 0.5014, 0.013], ["N", 0.0026, 0.8325, 0.0126], ["N", 0.0023, 0.3338, 0.013], ["Ga", 0.1671, 0.667, 0.054], ["Ga", 0.334, 0.001, 0.0539], ["Ga", 0.1669, 0.1662, 0.0536], ["Ga", 0.3332, 0.4993, 0.0537], ["Ga", 0.5006, 0.8335, 0.0541], ["Ga", 0.4995, 0.3323, 0.054], ["Ga", 0.6676, 0.6666, 0.0541], ["Ga", 0.8341, 0.9996, 0.0541], ["Ga", 0.6661, 0.1658, 0.0546], ["Ga", 0.834, 0.501, 0.0538], ["Ga", 0.0, 0.8332, 0.0535], ["Ga", 0.0007, 0.3338, 0.0539], ["N", 0.0, 0.5, 0.0674], ["N", 0.1667, 0.8333, 0.0674], ["N", 0.0, 0.0, 0.0674], ["N", 0.1667, 0.3333, 0.0674], ["N", 0.3333, 0.6667, 0.0674], ["N", 0.3333, 0.1667, 0.0674], ["N", 0.5, 0.5, 0.0674], ["N", 0.6667, 0.8333, 0.0674], ["N", 0.5, 0.0, 0.0674], ["N", 0.6667, 0.3333, 0.0674], ["N", 0.8333, 0.6667, 0.0674], ["N", 0.8333, 0.1667, 0.0674], ["Ga", 0.0, 0.5, 0.1081], ["Ga", 0.1667, 0.8333, 0.1081], ["Ga", 0.0, 0.0, 0.1081], ["Ga", 0.1667, 0.3333, 0.1081], ["Ga", 0.3333, 0.6667, 0.1081], ["Ga", 0.3333, 0.1667, 0.1081], ["Ga", 0.5, 0.5, 0.1081], ["Ga", 0.6667, 0.8333, 0.1081], ["Ga", 0.5, 0.0, 0.1081], ["Ga", 0.6667, 0.3333, 0.1081], ["Ga", 0.8333, 0.6667, 0.1081], ["Ga", 0.8333, 0.1667, 0.1081], ["N", 0.1667, 0.6667, 0.1214], ["N", 0.3333, 1.0, 0.1214], ["N", 0.1667, 0.1667, 0.1214], ["N", 0.3333, 0.5, 0.1214], ["N", 0.5, 0.8333, 0.1214], ["N", 0.5, 0.3333, 0.1214], ["N", 0.6667, 0.6667, 0.1214], ["N", 0.8333, 1.0, 0.1214], ["N", 0.6667, 0.1667, 0.1214], ["N", 0.8333, 0.5, 0.1214], ["N", 0.0, 0.8333, 0.1214], ["N", 1.0, 0.3333, 0.1214], ["Ga", 0.1667, 0.6667, 0.1622], ["Ga", 0.3333, 1.0, 0.1622], ["Ga", 0.1667, 0.1667, 0.1622], ["Ga", 0.3333, 0.5, 0.1622], ["Ga", 0.5, 0.8333, 0.1622], ["Ga", 0.5, 0.3333, 0.1622], ["Ga", 0.6667, 0.6667, 0.1622], ["Ga", 0.8333, 1.0, 0.1622], ["Ga", 0.6667, 0.1667, 0.1622], ["Ga", 0.8333, 0.5, 0.1622], ["Ga", 0.0, 0.8333, 0.1622], ["Ga", 1.0, 0.3333, 0.1622], ["N", 0.0, 0.5, 0.1755], ["N", 0.1667, 0.8333, 0.1755], ["N", 0.0, 0.0, 0.1755], ["N", 0.1667, 0.3333, 0.1755], ["N", 0.3333, 0.6667, 0.1755], ["N", 0.3333, 0.1667, 0.1755], ["N", 0.5, 0.5, 0.1755], ["N", 0.6667, 0.8333, 0.1755], ["N", 0.5, 0.0, 0.1755], ["N", 0.6667, 0.3333, 0.1755], ["N", 0.8333, 0.6667, 0.1755], ["N", 0.8333, 0.1667, 0.1755], ["Ga", 0.0, 0.5, 0.2162], ["Ga", 0.1667, 0.8333, 0.2162], ["Ga", 0.0, 0.0, 0.2162], ["Ga", 0.1667, 0.3333, 0.2162], ["Ga", 0.3333, 0.6667, 0.2162], ["Ga", 0.3333, 0.1667, 0.2162], ["Ga", 0.5, 0.5, 0.2162], ["Ga", 0.6667, 0.8333, 0.2162], ["Ga", 0.5, 0.0, 0.2162], ["Ga", 0.6667, 0.3333, 0.2162], ["Ga", 0.8333, 0.6667, 0.2162], ["Ga", 0.8333, 0.1667, 0.2162], ["N", 0.1667, 0.6667, 0.2296], ["N", 0.3333, 1.0, 0.2296], ["N", 0.1667, 0.1667, 0.2296], ["N", 0.3333, 0.5, 0.2296], ["N", 0.5, 0.8333, 0.2296], ["N", 0.5, 0.3333, 0.2296], ["N", 0.6667, 0.6667, 0.2296], ["N", 0.8333, 1.0, 0.2296], ["N", 0.6667, 0.1667, 0.2296], ["N", 0.8333, 0.5, 0.2296], ["N", 0.0, 0.8333, 0.2296], ["N", 1.0, 0.3333, 0.2296], ["H", 0.3333, 1.0, 0.2508], ["H", 0.1667, 0.1667, 0.2508], ["H", 0.3333, 0.5, 0.2508], ["H", 0.5, 0.8333, 0.2508], ["H", 0.6667, 0.6667, 0.2508], ["H", 0.6667, 0.1667, 0.2508], ["H", 0.8333, 0.5, 0.2508], ["H", 0.0, 0.8333, 0.2508], ["H", 1.0, 0.3333, 0.2508], ["Mg", 0.5137, 0.3165, 0.9446], ["Mg", 0.2922, 0.6141, 0.7572], ["O", 0.809, 0.7654, 0.8795], ["Nd", 0.6606, 0.6802, 0.6537], ["O", 0.7628, 0.3739, 0.7308], ["O", 0.664, 0.853, 0.6248], ["Mg", 0.1893, 0.3417, 0.7576], ["Mg", 0.0228, 0.5906, 0.7695], ["O", 0.7083, 0.8566, 0.6962], ["O", 0.3477, 0.6703, 0.962], ["O", 0.1766, 0.139, 0.8468], ["O", 0.7929, 0.2933, 0.8131], ["O", 0.4988, 0.0032, 0.6231], ["Nd", 0.0622, 0.3845, 0.812], ["Mg", 0.9114, 0.6564, 0.8771], ["Nd", 0.8192, 0.4683, 0.9308], ["Mg", 0.6678, 0.7554, 0.7313], ["Mg", 0.0283, 0.8425, 0.9442], ["O", 0.0142, 0.5019, 0.961], ["O", 0.201, 0.6051, 0.8873], ["O", 0.991, 0.8801, 0.8087], ["Mg", 0.8392, 0.0107, 0.946], ["Mg", 0.607, 0.1899, 0.7159], ["O", 0.3072, 0.4895, 0.7858], ["O", 0.5168, 0.4908, 0.9627], ["O", 0.2471, 0.1639, 0.6759], ["O", 0.8498, 0.4659, 0.8656], ["O", 0.382, 0.8885, 0.9066], ["O", 0.9862, 0.6851, 0.9146], ["Nd", 0.0429, 0.9624, 0.878], ["O", 0.2983, 0.2583, 0.7377], ["O", 0.5174, 0.7852, 0.8536], ["Nd", 0.4774, 0.3222, 0.6515], ["O", 0.9995, 0.1133, 0.9055], ["Mg", 0.5558, 0.8852, 0.8899], ["O", 0.5125, 0.9739, 0.7942], ["Mg", 0.0094, 0.3352, 0.6396], ["O", 0.1551, 0.4503, 0.6683], ["O", 0.8575, 0.6117, 0.7749], ["O", 0.332, 0.1731, 0.9598], ["Mg", 0.3097, 0.4908, 0.6386], ["O", 0.5211, 0.2953, 0.6992], ["Mg", 0.1509, 0.1307, 0.6387], ["O", 0.9768, 0.4816, 0.6233], ["Mg", 0.3878, 0.1893, 0.7658], ["O", 0.4012, 0.7778, 0.6776], ["O", 0.618, 0.4715, 0.915], ["Mg", 0.4934, 0.1017, 0.8816], ["Mg", 0.3352, 0.1464, 0.7093], ["O", 0.0322, 0.5805, 0.8115], ["Nd", 0.7929, 0.4973, 0.8187], ["O", 0.7292, 0.525, 0.6677], ["O", 0.3315, 0.6559, 0.6206], ["O", 0.8277, 0.1633, 0.9634], ["Mg", 0.6545, 0.1407, 0.9428], ["O", 0.5272, 0.1813, 0.9184], ["Nd", 0.3527, 0.4842, 0.9365], ["Mg", 0.8469, 0.1432, 0.8933], ["Mg", 0.5203, 0.8391, 0.9446], ["Mg", 0.6254, 0.9276, 0.77], ["O", 0.4287, 0.4994, 0.6767], ["O", 0.8286, 0.1751, 0.6218], ["Mg", 0.7739, 0.26, 0.8524], ["O", 0.1546, 0.317, 0.9599], ["O", 0.4934, 0.6966, 0.9122], ["Mg", 0.2485, 0.804, 0.8752], ["Mg", 0.7022, 0.4672, 0.7039], ["O", 0.1711, 0.9863, 0.9157], ["Mg", 0.3498, 0.0189, 0.9374], ["Mg", 0.4387, 0.4435, 0.717], ["Mg", 0.0126, 0.4489, 0.8797], ["O", 0.6609, 0.3201, 0.6249], ["O", 0.0555, 0.1935, 0.7853], ["Mg", 0.5486, 0.8923, 0.7005], ["O", 0.6314, 0.5619, 0.7305], ["Mg", 0.1605, 0.1479, 0.9343], ["Nd", 0.1902, 0.6873, 0.9331], ["Mg", 0.6544, 0.7107, 0.8519], ["Mg", 0.1058, 0.0804, 0.8076], ["Mg", 0.8237, 0.0651, 0.6946], ["Mg", 0.3805, 0.9011, 0.7532], ["Mg", 0.3097, 0.5917, 0.69], ["O", 0.6483, 0.0749, 0.8666], ["O", 0.1885, 0.8489, 0.9621], ["O", 0.2821, 0.0861, 0.7979], ["O", 0.4906, 0.5037, 0.6231], ["Mg", 0.1539, 0.2772, 0.8708], ["O", 0.9069, 0.3308, 0.9128], ["Nd", 0.6988, 0.6969, 0.9252], ["O", 0.7687, 0.8732, 0.7641], ["O", 0.8121, 0.6657, 0.6212], ["Mg", 0.3695, 0.597, 0.8699], ["O", 0.9568, 0.1799, 0.725], ["Mg", 0.6923, 0.4672, 0.7571], ["O", 0.2438, 0.4388, 0.8439], ["O", 0.0803, 0.7852, 0.8582], ["Mg", 0.3485, 0.1245, 0.8362], ["O", 0.6724, 0.3164, 0.9638], ["O", 0.7435, 0.1266, 0.7598], ["O", 0.6796, 0.8333, 0.9623], ["Nd", 0.1424, 0.2779, 0.6945], ["O", 0.4962, 0.9885, 0.9621], ["O", 0.1627, 0.3135, 0.6217], ["O", 0.4227, 0.0754, 0.7367], ["O", 0.323, 0.1634, 0.6211], ["Mg", 0.6612, 0.1505, 0.6411], ["O", 0.3561, 0.9555, 0.8478], ["Mg", 0.8209, 0.7635, 0.7887], ["Mg", 0.8874, 0.3026, 0.7415], ["O", 0.8446, 0.6745, 0.9599], ["Mg", 0.4857, 0.3745, 0.8843], ["O", 0.9981, 0.9944, 0.96], ["O", 0.2144, 0.7446, 0.7665], ["O", 0.9627, 0.2732, 0.8597], ["O", 0.5073, 0.2584, 0.8563], ["O", 0.6701, 0.6341, 0.8151], ["Mg", 0.9896, 0.3219, 0.9482], ["Mg", 0.5209, 0.9447, 0.8345], ["Mg", 0.6444, 0.1818, 0.787], ["Nd", 0.4326, 0.4491, 0.8179], ["Nd", 0.1638, 0.828, 0.8121], ["O", 0.6596, 0.0951, 0.6871], ["O", 0.9919, 0.9873, 0.6203], ["O", 0.2945, 0.3203, 0.9027], ["O", 0.2867, 0.4942, 0.7258], ["O", 0.7002, 0.9905, 0.9178], ["Mg", 0.8271, 0.5107, 0.6358], ["O", 0.572, 0.3249, 0.7841], ["O", 0.0537, 0.4357, 0.7615], ["Mg", 0.4378, 0.826, 0.6396], ["Mg", 0.9001, 0.0783, 0.7603], ["Mg", 0.8494, 0.0191, 0.6339], ["O", 0.4916, 0.8121, 0.7407], ["O", 0.5037, 0.5291, 0.8622], ["O", 0.9599, 0.141, 0.6652]]}, "definitions": "The barrier for holes is the channel's valence edge less the insulator's, and that for electrons is the insulator's conduction edge less the channel's. By our own rule, the glass's valence edge passes over one filled level for every 20 anions, which in oxides usually puts it 0.2 to 0.7 eV under the highest, and with nitrogen can put it further. Its conduction edge passes over up to as many empty levels that are spread over fewer than ten atoms.", "run_times": ["r²SCAN and HSE06 on the channel's crystal in our DFT code (4 atoms): 11 s on 16 vCPUs (Intel Xeon).", "melt, quench and vibrations of the glass with PET-MAD, 6 runs (126 atoms): 2,586 to 3,061 s each on 4 vCPUs (AMD EPYC).", "r²SCAN relaxation of the glass in our DFT code, 6 runs (126 atoms): 118 to 537 s each on 16 vCPUs (AMD EPYC, Intel Xeon).", "levels of the glass in our DFT code, once with HSE06 and twice with dielectric-dependent PBE0, 6 runs (126 atoms): 333 to 636 s each on 16 vCPUs (AMD EPYC, Intel Xeon).", "melt and quench of the insulator on the channel with PET-MAD, 10 runs (303 atoms): 688 to 2,067 s each on 16 vCPUs (AMD EPYC, Intel Xeon).", "r²SCAN relaxation of the stack in our DFT code, 10 runs (393 atoms): 474 to 1,076 s each on 16 vCPUs (AMD EPYC, Intel Xeon)."]}